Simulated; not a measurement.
{"formula": "Al2Sn(BO3)2F2", "space_group": "I4_1/amd", "property": "point defect", "of": {"defect": "In on Sn's site"}, "method": {"name": "HSE06 supercell at one k-point, with the atoms held where r²SCAN left them after a search in PBEsol, and corrected for its size", "program": "VASP 6.6.1, with our DFT code for the band gap and the permittivities, and pydefect 0.10.1 for the correction"}, "notes": ["Charges from +1 to −1 were calculated, in a supercell of 52 atoms whose images lie 9.8 Å apart. There, at one mean-value k-point, away from Γ, VASP relaxed eight defect structures with PBEsol, and then, with r²SCAN, the best at each charge that the defect held. A relaxation stops, often at its first step in the second functional, once it is predicted to gain under 4 meV more in the first or 8 meV in the second, and that gain is counted. One that runs out of steps may have up to 50 meV left. The size correction (after Kumagai and Oba) uses a static permittivity of 4.4 to 6.1 by axis.", "Only the nearest neighbours are listed, so longer bonds may be left out.", "The remaining notes are on the crystal's structure and ground state.", "The gap in r²SCAN is typically 20 to 30% too narrow, by our tests."], "caution": "Some of these results are doubtful; see the notes after them.", "structure": {"origin_choice": 2, "cell": {"a": 11.868, "c": 10.301}, "sites": [["Al", "16f", 0.1229, 0, 0], ["Sn", "8e", 0, 0.25, 0.1565], ["B", "16h", 0, 0.0851, 0.7761], ["O", "16h", 0, 0.0138, 0.8801], ["O", "32i", 0.0957, 0.1276, 0.72], ["F", "16g", 0.2294, 0.4794, 0.875]], "relaxed_in": "r²SCAN", "starting_structure": "a measured one from the Crystallography Open Database"}, "values": {"host_band_gap_eV": 5.33, "stable_charges": [1, 0, -1], "transition_levels": [{"charges": "+1/0", "above_valence_band_eV": 0.72, "below_conduction_band_eV": 4.61}, {"charges": "0/-1", "above_valence_band_eV": 2.36, "below_conduction_band_eV": 2.97}]}, "ground_state": {"method": "r²SCAN", "program": "our DFT code", "energy_above_hull_meV_per_atom": 0, "magnetic_order": "none"}, "notes_on_the_results": {"notes": ["VASP then ran HSE06 on three of the defect's structures and on the perfect cell, with the atoms held. Those are the states that were stable in r²SCAN or might become so, and the hybrid hasn't tested any other charge. The valence-band top is the perfect cell's highest level, moved by r²SCAN's step from its k-point to the true top, and the gap of 5.3 eV is HSE06's by our DFT code. These values leave out spin–orbit coupling, which narrows the ground state's gap by 0.02 eV.", "As the Fermi level rises through the gap, the defect's charge goes from +1 to 0, then −1. (+1/0) lies 0.72 eV above the valence-band top and 4.61 eV below the conduction-band bottom. (0/−1) lies 2.36 eV above the valence-band top and 2.97 eV below the conduction-band bottom.", "Counting from the valence-band top, the study from r²SCAN's energies, in the same gap, has (+1/0) at 0.67 eV; (0/−1) at 2.42 eV.", "At a charge of −1, it has 4 O at 2.48 Å and 2 B at 2.89 Å, where Sn had 4 O at 2.26 Å and 2 B at 2.71 Å, and lies 0.3 Å off the site. At a charge of 0, with one unpaired electron and 68% of the atoms' spin on one In, it has 4 O at 2.24 Å and 2 B at 2.68 Å, where Sn had 4 O at 2.26 Å and 2 B at 2.71 Å. At a charge of +1, it has 4 O at 2.11 Å and 2 B at 2.55 Å, where Sn had 4 O at 2.26 Å and 2 B at 2.71 Å, and lies 0.4 Å off the site.", "In the study in r²SCAN, the last hole at a charge of +1 is bound hardly more deeply, if at all, than one that traps itself in the perfect crystal, which gains 0.97 eV with its self-interaction avoided. So it may belong or pass to the host, and that charge may not be stable. HSE06 often makes so wide a gap too narrow, by a few tenths of an eV or, in the widest, by over 2 eV, so levels may lie further from one edge or both than is given, and one just inside the true gap may be missed."], "on_the_method": {"known_error": "Twenty donors' levels were 0.13 eV from measured ones on average, but the eight deeper than 0.1 eV were 0.3 off and the worst 1.2."}}, "run_times": {"this_property": ["Our DFT code, r²SCAN single point (52 atoms, 3×3×3 k-mesh): 24 s on 4 vCPUs (AMD EPYC).", "Our DFT code, HSE06 single point (52 atoms, 2×2×2 k-mesh): 1.7 min on 16 vCPUs (AMD EPYC).", "Our DFT code, r²SCAN single point with band energies (52 atoms, 3×3×3 k-mesh, bands at 4 k-points): 11 s on 16 vCPUs (AMD EPYC).", "Our DFT code, r²SCAN DFPT Γ-point phonons, permittivity and Born charges with their ground state (52 atoms, 3×3×3 k-mesh, further k-points of its own for the field's response): 2.6 min on 16 vCPUs (AMD EPYC).", "pydefect, finite-size charge corrections, 9 runs: 2 to 3 s each on 4 vCPUs (AMD EPYC), summing to 20 s.", "Its runs, timed or not, include those on the perfect crystal, and the semilocal search for the defect's structures."]}}